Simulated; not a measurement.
{"formula": "La8MgAl7O24", "space_group": "Pm-3m", "property": "Bader charges", "method": {"name": "r²SCAN, with Bader's analysis of the density", "program": "our DFT code", "known_error": "In our tests on over 100 crystals, our DFT code's and VASP's mean charges of an element differed by 0.01 e in the median, and by about 0.3 e at most, in perchlorates, where our DFT code's match a calculation with all the electrons."}, "notes": ["A Bader charge is not an oxidation state: in a salt it's usually smaller, and in an alloy it also counts how the atoms share the space.", "Our own script averages the atoms' charges, and gives any maximum of the density on a bond between two like atoms of a non-metal or metalloid to those atoms.", "Electrons between the atoms, as in an electride, count as an atom's unless the density has a maximum there."], "caution": "The crystal's structure or ground state is in some doubt; see the notes after the results.", "structure": {"cell": {"a": 7.609}, "sites": [["La", "8g", 0.2488, 0.2488, 0.2488], ["Mg", "1a", 0, 0, 0], ["Al", "1b", 0.5, 0.5, 0.5], ["Al", "3c", 0, 0.5, 0.5], ["Al", "3d", 0.5, 0, 0], ["O", "6e", 0.2606, 0, 0], ["O", "6f", 0.2503, 0.5, 0.5], ["O", "12h", 0.2519, 0.5, 0]], "relaxed_in": "r²SCAN", "starting_structure": "a calculated one from the Materials Project"}, "values": {"mean_charges_e": {"La": 2.16, "Mg": 1.75, "Al": 2.59, "O": -1.55}, "mean_basin_volumes_Å3": {"La": 16.8, "Mg": 4.0, "Al": 3.0, "O": 11.7}}, "ground_state": {"method": "r²SCAN", "program": "our DFT code", "energy_above_hull_meV_per_atom": 31, "magnetic_order": "none"}, "notes_on_the_results": {"notes": ["The remaining notes are on the crystal's structure and ground state.", "The ground state's Fermi level lies less than 0.1 eV below a gap of about 4.0 eV, with 1 hole between them for every 40 atoms. A functional without exact exchange, or a high symmetry, can spread out a carrier that the real crystal traps."]}, "run_times": {"this_property": ["Our DFT code, r²SCAN single point with Bader charges (40 atoms, 256 k-points): 17 s on 16 vCPUs (AMD EPYC)."]}}